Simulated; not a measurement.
{"formula": "Pd3AgAu3", "space_group": "P6_3/m", "property": "plasma frequency and Fermi velocity", "method": {"name": "r²SCAN", "program": "The DFT code and BoltzTraP2 26.3.1", "known_error": "In our tests on 28 metals, its plasma frequencies missed the measured ones by 13% in the median and were mostly too high, most of all in the magnets Fe and FeSn, at 1.7 and 2.6 times the measured."}, "notes": ["BoltzTraP2 interpolated the bands from 5656 irreducible k-points. The sums over the Fermi surface are at 300 K, without spin–orbit coupling. The plasma frequency is Drude's, unscreened. All electrons are taken to have one mean free path λ, which isn't calculated. Correlations that make electrons heavier are left out."], "structure": {"cell": {"a": 7.497, "c": 4.708}, "sites": [["Pd", "6h", 0.4763, 0.0948, 0.25], ["Ag", "2c", "1/3", "2/3", 0.25], ["Au", "6h", 0.0441, 0.8018, 0.25]], "relaxed_in": "r²SCAN", "starting_structure": "a calculated one from the Alexandria database"}, "values": {"plasma_frequency_eV": 4.66, "rms_fermi_velocity_1e5_m_per_s": 6.35, "resistivity_times_mean_free_path_1e-16_ohm_m2": 15.1, "lowest_plasma_frequency_eV": 4.55, "highest_plasma_frequency_eV": 4.88, "resistivity_times_mean_free_path_along_best_axis_1e-16_ohm_m2": 13.9, "resistivity_times_mean_free_path_along_worst_axis_1e-16_ohm_m2": 15.8}, "ground_state": {"method": "r²SCAN", "program": "dft", "energy_above_hull_meV_per_atom": 37, "magnetic_order": "none"}, "notes_on_the_results": {"notes": ["The plasma frequency is 4.55 eV in the ab plane and 4.88 along c, with a root mean square of 4.66. On their own k-mesh, these sums have 0.34 states per eV and atom at the Fermi level.", "The resistivity times λ is 15.8 × 10⁻¹⁶ Ω m² in the ab plane and 13.9 along c, with a harmonic mean of 15.1."]}, "run_times": {"this_property": ["r²SCAN single point with band energies, 22 runs (14 atoms, 243 k-points): from 11 s (bands at 54 k-points) to 1.9 min (bands at 628 k-points) on 16 vCPUs, summing to 16 min.", "BoltzTraP2, band interpolation and Boltzmann transport, 5 runs (14 atoms, 12 bands): from 9 s (54 irreducible k-points) to 30 s (2,000 irreducible k-points) on 4 vCPUs (Intel Xeon), summing to 76 s.", "BoltzTraP2, band interpolation and Boltzmann transport (14 atoms, 12 bands, 5,656 irreducible k-points): 2.0 min on 32 vCPUs (Intel Xeon).", "Together these used 5.3 vCPU-hours."]}}